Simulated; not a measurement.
{"formula": "Zr4CoPt", "space_group": "I422", "property": "magnetic moments under pressure", "method": {"name": "r²SCAN, from cells of slightly less and more volume with the shape and atoms relaxed, at 0 K", "program": "dft", "known_error": "In our tests of r²SCAN on three strongly magnetic metals, the net moment's fall with pressure was within 12% of the measured one in two of them, but three times too small in YFe₂, and in 29 crystals whose d ln m/d ln V was 1 or more, another meta-GGA found no magnetic order in half, and typically differed by a factor of two in the rest."}, "notes": ["The values leave out spin–orbit coupling.", "The remaining notes are on the crystal's structure and ground state.", "r²SCAN puts the magnetic metals Cr, Fe and Co too low in energy beside many of their compounds, so one that has been made can seem unstable, most of all where that element is among its competing phases.", "r²SCAN can give a metal moments that are too large, or that the real one lacks, and can choose the wrong order."], "caution": "The crystal's structure or ground state is in some doubt; see the notes after the results.", "values": {"log_moment_slope_with_log_volume": 4.26, "hydrostatic_bulk_modulus_GPa": 123}, "structure": {"cell": {"a": 6.53, "c": 5.469}, "sites": [["Zr", "8j", 0.1647, 0.6647, 0.25], ["Co", "2a", 0, 0, 0], ["Pt", "2b", 0, 0, 0.5]], "relaxed_in": "r²SCAN", "starting_structure": "a calculated one, made by putting other elements into a structure from the Materials Project or the Crystallography Open Database and relaxing it with the learned potential PET-OMat"}, "ground_state": {"method": "r²SCAN", "program": "dft", "energy_above_hull_meV_per_atom": 42, "magnetic_order": "antiferromagnetic"}, "notes_on_the_results": {"notes": ["With 2% less and more volume (steps of 0.02 in ln V), and the shape and atoms relaxed, in the same magnetic order, the pressure changes by +2.57 and −2.34 GPa, which is a bulk modulus of 123 GPa. Each 1% of volume changes a by 0.26% and c by 0.48%.", "The integral of the spin density's size, which is 0.28 μB per atom, changes by −8.98% when squeezed and by +8.07% when stretched, so d ln m/d ln V is 4.26.", "The remaining notes are on the crystal's structure and ground state.", "Another structure of this formula, one from Alexandria in space group P4/mcc, lies 10 meV per atom below the crystal."]}, "run_times": {"this_property": ["r²SCAN relaxation in a fixed cell, 5 runs (12 atoms, 384 k-points, spin-polarised): from 49 s (2 steps) to 71 s (3 steps) on 16 vCPUs (AMD EPYC), summing to 4.6 min."]}}